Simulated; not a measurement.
{"formula": "Ba3CaP2N6", "space_group": "P-3m1", "property": "band gap", "method": {"name": "HSE06, without phonons or spin–orbit coupling, but for the values that name the coupling", "program": "dft", "known_error": "In our tests on 150 semiconductors to which it gave 1 to 4 eV, HSE06 missed the measured gap by 0.3 eV on average, and was up to about 1 eV too narrow in ionic ones."}, "structure": {"cell": {"a": 6.016, "c": 7.091}, "sites": [["Ba", "1a", 0, 0, 0], ["Ba", "2d", "1/3", "2/3", 0.2985], ["Ca", "1b", 0, 0, 0.5], ["P", "2d", "1/3", "2/3", 0.7315], ["N", "6i", 0.182, 0.818, 0.7205]], "relaxed_in": "r²SCAN", "starting_structure": "a calculated one from the Alexandria database"}, "values": {"band_gap_eV": 1.64, "gap_type": "direct", "valence_top_at": "Γ", "conduction_bottom_at": "Γ", "least_direct_gap_eV": 1.64, "band_gap_with_spin_orbit_eV": 1.65}, "ground_state": {"method": "r²SCAN", "program": "dft", "energy_above_hull_meV_per_atom": 61, "band_gap_eV": 0.93, "magnetic_order": "none"}, "notes_on_the_results": {"notes": ["The gap with spin–orbit coupling is HSE06's, plus the 0.01 eV that the coupling adds to the gap in r²SCAN on this structure."]}, "run_times": {"this_property": ["HSE06 single point (12 atoms, 100 k-points): 16 s on 16 vCPUs (AMD EPYC).", "r²SCAN+SOC single point with band energies (12 atoms, 100 k-points, with a search for the band edges over many further k-points): 13 s on 16 vCPUs (AMD EPYC).", "Together these used 7.7 vCPU-minutes.", "Of these, the runs added for a study of the band edges with spin–orbit coupling (methods run: r²SCAN+SOC) used 3.5 vCPU-minutes.", "A calculation may also rest on runs that weren't added for it."]}}